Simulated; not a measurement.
{"formula": "Ba2CdBi2", "space_group": "Ibam", "property": "electric field gradients and quadrupole couplings", "method": {"name": "r²SCAN+rVV10", "program": "dft", "known_error": "In our tests on 74 crystals, 83 quadrupole couplings of various elements lay typically 10% from the measured ones, and within 25% four times in five, though small ones can be far off."}, "notes": ["The gradients are for atoms at rest. Vzz is the tensor's principal value of largest size. A coupling is the size of eQVzz/h, for the isotope's tabulated quadrupole moment Q (Stone, IAEA, INDC(NDS)-0833, 2021, and for Bi arXiv:2503.19488). The gradients are calculated with harder PAW data than usual, which can change the gradients at elements other than Bi by about a tenth.", "Spin–orbit coupling is left out, which can move the gradients at and beside Bi. In our tests it moved some heavy elements' by next to nothing, and Bi's in Bi₂Se₃ by over half.", "The remaining notes are on the crystal's structure and ground state.", "Without spin–orbit coupling, the gap in r²SCAN+rVV10 of a compound of Pb, Bi or Po can be far wider than the real one, as it is in PbTe and Bi₂Te₃.", "With spin–orbit coupling a gap in r²SCAN+rVV10 is usually too narrow, so it needn't be nearer the real one than the gap without."], "values": {"sites": {"Ba": {"Vzz_1e21_V_per_m2": -2.61, "asymmetry": 0.69, "isotope": "137Ba", "quadrupole_coupling_size_MHz": 14.9, "highest_NQR_line_MHz": 8.0}, "Cd": {"Vzz_1e21_V_per_m2": 1.35, "asymmetry": 0.02}, "Bi": {"Vzz_1e21_V_per_m2": -36.7, "asymmetry": 0.46, "Vzz_axis": "at 90° to its shortest bond (to Cd)", "isotope": "209Bi", "quadrupole_coupling_size_MHz": 374, "highest_NQR_line_MHz": 61.2}}}, "structure": {"cell": {"a": 7.447, "b": 14.585, "c": 7.24}, "sites": [["Ba", "8j", 0.2031, 0.3636, 0], ["Cd", "4a", 0, 0, 0.25], ["Bi", "8j", 0.2203, 0.1179, 0]], "relaxed_in": "r²SCAN+rVV10", "starting_structure": "a guess, made by putting other elements into another crystal's structure, and relaxing or resizing it with learned potentials"}, "ground_state": {"method": "r²SCAN+rVV10", "program": "dft", "energy_above_hull_meV_per_atom": 6, "magnetic_order": "none"}, "notes_on_the_results": {"notes": ["By Löwdin's projections, Bi's p orbital along the axis of Vzz holds 1.44 electrons, and the two across it 1.33 each on average. These counts move charge from anions to cations, so they compare only between sites with like neighbours, and to about 0.03 electron. In our tests an imbalance of under 0.2 electron followed the gradient poorly.", "The remaining notes are on the crystal's structure and ground state.", "The crystal lies 6 meV per atom above another structure of this formula, one built by analogy with a form of Ba₂CdAs₂, in space group Cmc2_1.", "Spin–orbit coupling takes the ground state's density of states at the Fermi level from 0.00 to 0.06 per eV per atom."]}, "run_times": {"this_property": ["r²SCAN+rVV10 single point with electric field gradients (10 atoms, 96 k-points, 800 eV cutoff): 2.4 min on 4 vCPUs (Intel Xeon).", "r²SCAN+rVV10 single point (10 atoms, 96 k-points): 46 s on 4 vCPUs (Intel Xeon).", "Together these used 13 vCPU-minutes."]}}